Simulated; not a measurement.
{"formula": "Ti0.75Mg0.25B2", "space_group": "P6/mmm", "property": "random alloy", "of": {"alloy": "Ti1-xMgxB2", "x": 0.25}, "method": {"name": "r²SCAN on a special quasirandom cell of 60 atoms, at 0 K and without the entropy of mixing", "program": "The DFT code, and icet 4.0 for the arrangement", "known_error": "We have no test on such alloys, and in our tests on eight alloys of two metals, the mixing energy missed the measured or fitted one by 17 meV per atom on average, and by 48 in Cu–Au."}, "notes": ["Neither end member was found to have moments, and the cell was calculated without spin.", "The distances are means over each shared site's 12 nearest atoms.", "The formation energy is relative to hcp Mg, ω-Ti (lower in r²SCAN than its usual form) and α-rhombohedral B."], "structure": {"cell": {"a": 3.033, "c": 3.287}, "sites": [[{"Ti": 0.75, "Mg": 0.25}, "1a", 0, 0, 0], ["B", "2d", "1/3", "2/3", 0.5]], "relaxed_in": "r²SCAN", "starting_structure": "one between the relaxed TiB2 and MgB2, both begun in the structure of TiB2, which is a measured one from the Crystallography Open Database"}, "values": {"mixing_energy_meV_per_atom": 42.8, "interaction_parameter_eV_per_shared_site": 0.685, "formation_energy_eV_per_atom": -0.839, "density_g_per_cm3": 4.03, "volume_Å3_per_atom": 8.73, "volume_above_vegards_law_percent": -0.4, "mean_nearest_neighbour_distances_Å": {"Ti–B": 2.4, "Mg–B": 2.42}}, "ground_state": {"method": "r²SCAN", "program": "dft", "energy_above_hull_meV_per_atom": 43}, "notes_on_the_results": {"notes": ["The mixing energy takes the end members on the cell's own k-points, and would be 42.9 meV per atom with them on their usual meshes. In our tests on small cells of metals, the k-points left errors of up to 4 meV per atom in the mixing energy.", "The structure is the supercell's average, in TiB2's symmetry, and the atoms lie up to 0.06 Å from its sites. A learned potential took the relaxation's first steps, and DFT finished it."]}, "run_times": {"this_property": ["r²SCAN single point, 5 runs (3 atoms): from 3 s (448 k-points, spin-polarised) to 16 s (3,600 k-points) on 4 vCPUs, summing to 30 s.", "r²SCAN relaxation, 2 runs (3 atoms): 4 s (12×12×12 k-mesh, 6 steps) and 20 s (10,164 k-points, 7 steps) on 4 vCPUs.", "r²SCAN single point with band energies (3 atoms, 2,028 k-points, bands at 580 k-points): 4 s on 4 vCPUs (Intel Xeon 6975P-C).", "The learned potential PET-MAD, first guess at the structure, which DFT may not use (3 atoms): 11 s on 4 vCPUs (AMD EPYC).", "r²SCAN single point, 5 runs (3 atoms): from 3 s (1,440 k-points, light settings) to 21 s (3,600 k-points) on 4 vCPUs (Intel Xeon), summing to 36 s.", "r²SCAN single point (60 atoms, 180 k-points): 1.9 min on 16 vCPUs (Intel Xeon).", "r²SCAN relaxation, 3 runs (3 atoms): from 5 s (648 k-points, 4 steps) to 8 s (1,584 k-points, 6 steps) on 4 vCPUs (Intel Xeon), summing to 20 s.", "r²SCAN relaxation, 2 runs: 10 s (3 atoms, 9,196 k-points, 7 steps) and 3.2 min (60 atoms, 96 k-points, 5 steps) on 16 vCPUs (Intel Xeon).", "r²SCAN single point with band energies (3 atoms, 1,859 k-points, bands at 500 k-points): 7 s on 4 vCPUs (Intel Xeon).", "The learned potential PET-MAD, relaxations of the shaken end members, with the choice of their supercell (60 atoms): 37 s on 4 vCPUs (AMD EPYC).", "icet and the learned potential PET-MAD, search for a special quasirandom structure, and its relaxation to start DFT from (60 atoms): 35 s on 4 vCPUs (AMD EPYC).", "Together these used 98 vCPU-minutes.", "Its runs, timed or not, include those on its pure end members."]}}